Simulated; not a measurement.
{"formula": "ZrSCl3", "space_group": "P2/c", "property": "relaxed structure and formation energy", "method": {"name": "r²SCAN+rVV10", "program": "dft", "known_error": "On crystals of molecules or chains in our tests, it missed measured formation enthalpies by 0.07 eV per atom and volumes by 3% on average. Its competing phases and elements may have used any of our builds. Put on one zero, their energies agreed within 0.13 meV per atom in nine of ten, but about one magnetic run in fifty ended in another state."}, "notes": ["The hull is built from a list of measured and predicted phases of these elements, in the same method. Most of those were relaxed by a learned potential and then loosely by DFT, which in a few left the potential's cell as it was.", "In our tests the cohesive energies of 22 transition metals missed by 0.4 eV per atom on average, and a compound carries its elements' errors in proportion.", "A label such as Cl1 counts that element's sites, in the structure's order.", "Our list of phases has no other structure of this formula, so none was compared.", "The gap of a halide in r²SCAN+rVV10 is typically 25 to 35% too narrow, by our tests."], "values": {"formation_energy_eV_per_atom": -1.852, "energy_above_hull_meV_per_atom": 63, "cohesive_energy_eV_per_atom": 4.45, "band_gap_eV": 1.91, "gap_is_direct": false, "least_direct_gap_eV": 1.95, "density_g_per_cm3": 2.91, "volume_Å3_per_atom": 26.25, "magnetic_order": "none", "dimensions_of_bonding": 1, "is_polar": false, "nearest_neighbours_Å": {"S–S": 2.06, "Zr–Cl": 2.34}, "neighbours": {"Zr": "5 Cl at 2.34 to 2.80 Å and 2 S at 2.55 and 2.67 Å", "S": "1 S at 2.06 Å and 2 Zr at 2.55 and 2.67 Å", "Cl1": "2 Zr at 2.56 and 2.58 Å (101° apart)", "Cl2": "2 Zr at 2.51 and 2.80 Å (76° apart)", "Cl3": "1 Zr at 2.34 Å"}, "shortest_distances_of_other_pairs_Å": {"Zr–Zr": 3.27}, "lowest_mixture_of_other_formulas": [{"formula": "ZrCl4", "space_group": "P2/c", "share_of_atoms": 0.5, "formation_energy_eV_per_atom": -2.161, "structure_is_from": "the Materials Project"}, {"formula": "ZrS2Cl2", "space_group": "C2/m", "share_of_atoms": 0.5, "formation_energy_eV_per_atom": -1.669, "structure_is_from": "OQMD"}], "energy_above_that_mixture_meV_per_atom": 63}, "structure": {"cell": {"a": 6.395, "b": 6.704, "c": 12.438, "beta": 100.17}, "sites": [["Zr", "4g", 0.0975, 0.1506, 0.1368], ["S", "4g", 0.1457, 0.4124, 0.3008], ["Cl", "4g", 0.162, 0.1824, 0.544], ["Cl", "4g", 0.2463, 0.0525, 0.8021], ["Cl", "4g", 0.3648, 0.3173, 0.066]], "relaxed_in": "r²SCAN+rVV10", "before_relaxation": {"source": "a calculated one from the Alexandria database", "space_group": "P2/c", "cell": {"a": 7.134, "b": 7.247, "c": 12.719, "beta": 96.95}, "sites": [["Zr", "4g", 0.0914, 0.1361, 0.1355], ["S", "4g", 0.1274, 0.3788, 0.2977], ["Cl", "4g", 0.1441, 0.1692, 0.5346], ["Cl", "4g", 0.2222, 0.0553, 0.791], ["Cl", "4g", 0.3372, 0.294, 0.0664]]}}, "notes_on_the_results": {"notes": ["DFT reaches this structure both by itself and after a learned potential has taken the relaxation's first steps. No distortion of lower symmetry was looked for, except any that an order of spins or orbitals brings, so the crystal may be unstable against one.", "Through its 2 S and 5 Cl, Zr shares a face with 1 Zr, and an edge with 1 Zr.", "The strongest bonds, judged by their lengths, form chains, and the shortest contact between those is S–Cl at 3.33 Å.", "The formation energy is relative to ω-Zr (lower in r²SCAN+rVV10 than its usual form), orthorhombic S₈ and Cl₂ molecules.", "No moments survive from a start with parallel spins.", "The band gap is indirect, from Γ to the zone-boundary point k = (0, 0.5, 0). The least direct gap lies at a point near k = (0.19, 0, 0.02). Here k is in the reciprocal axes of the conventional cell."]}, "run_times": {"relaxation_and_ground_state": ["The learned potential PET-MAD, first guess at the structure, which DFT may not use (20 atoms): 12 s on 4 vCPUs (Intel Xeon).", "r²SCAN+rVV10 single point, 2 runs (20 atoms, spin-polarised): 13 s (24 k-points) and 13 s (18 k-points) on 16 vCPUs (Intel Xeon).", "r²SCAN+rVV10 relaxation, 4 runs (20 atoms): from 7 s (12 k-points, 2 steps) to 24 s (72 k-points, 2 steps) on 16 vCPUs (Intel Xeon), summing to 66 s.", "r²SCAN+rVV10 single point with band energies, 2 runs (20 atoms, 24 k-points): 5 s (bands at 37 k-points) and 13 s (bands at 56 k-points) on 16 vCPUs.", "Together these used 30 vCPU-minutes."]}}